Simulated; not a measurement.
{"formula": "CaYS2", "space_group": "P6_3/mmc", "property": "relaxed structure and formation energy", "method": {"name": "r²SCAN", "program": "dft", "known_error": "On compounds other than oxides and halides in our tests, it missed measured formation enthalpies by 0.06 eV per atom and volumes by 1.6% on average. Its competing phases and elements may have used any of our builds. Put on one zero, their energies agreed within 0.13 meV per atom in nine of ten, but about one magnetic run in fifty ended in another state."}, "notes": ["A learned potential took the relaxation's first steps, and DFT finished it. No distortion of lower symmetry was looked for, except any that an order of spins or orbitals brings, so the crystal may be unstable against one.", "The hull is built from a list of measured and predicted phases of these elements, in the same method. Most of those were relaxed by a learned potential and then loosely by DFT, which in a few left the potential's cell as it was.", "In our tests the cohesive energies of 22 transition metals missed by 0.4 eV per atom on average, and a compound carries its elements' errors in proportion.", "The states at the Fermi level are averaged over about 0.1 eV.", "The formation energy is relative to fcc Ca, hcp Y (ferromagnetic in r²SCAN, unlike the real metal; the moments lower that metal by about 40 meV per Y atom) and orthorhombic S₈."], "caution": "Some of these results are doubtful; see the notes after them.", "structure": {"cell": {"a": 3.907, "c": 13.364}, "sites": [["Ca", "2c", "1/3", "2/3", 0.25], ["Y", "2a", 0, 0, 0], ["S", "4f", "1/3", "2/3", 0.6198]], "relaxed_in": "r²SCAN", "before_relaxation": {"source": "a calculated one from the Alexandria database", "space_group": "P6_3/mmc", "cell": {"a": 3.915, "c": 13.422}, "sites": [["Ca", "2c", "1/3", "2/3", 0.25], ["Y", "2a", 0, 0, 0], ["S", "4f", "1/3", "2/3", 0.62]]}}, "values": {"formation_energy_eV_per_atom": -2.292, "energy_above_hull_meV_per_atom": 73, "cohesive_energy_eV_per_atom": 5.32, "band_gap_eV": 0.0, "states_at_fermi_level_per_eV_per_atom": 0.34, "unenhanced_sommerfeld_coefficient_mJ_per_K2_per_mol_of_atoms": 0.81, "density_g_per_cm3": 3.63, "volume_Å3_per_atom": 22.09, "magnetic_order": "none", "dimensions_of_bonding": 3, "is_polar": false, "nearest_neighbours_Å": {"Y–S": 2.77, "Ca–S": 2.85}, "neighbours": {"Ca": "6 S at 2.85 Å [CaS₆ trigonal prism]", "Y": "6 S at 2.77 Å [YS₆ octahedron]", "S": "3 Y at 2.77 Å and 3 Ca at 2.85 Å"}, "shortest_distances_of_other_pairs_Å": {"Ca–Ca": 3.91, "Y–Y": 3.91}, "lowest_mixture_of_other_formulas": [{"formula": "CaY2S3", "space_group": "P-3m1", "share_of_atoms": 0.75, "formation_energy_eV_per_atom": -2.333, "structure_is_by_analogy": true}, {"formula": "CaS", "space_group": "Fm-3m", "share_of_atoms": 0.25, "formation_energy_eV_per_atom": -2.461, "structure_is_from": "the Materials Project"}], "energy_above_that_mixture_meV_per_atom": 73}, "notes_on_the_results": {"notes": ["Through its 6 S, Ca shares edges with 6 Ca and 6 Y, and corners with 6 Y. Through its 6 S, Y shares edges with 6 Ca and 6 Y, and corners with 6 Ca.", "Another structure of this formula, one from Alexandria in space group R-3m, lies 54 meV per atom below the crystal. That structure has a formation energy of −2.346 eV per atom and 21.9 Å³ per atom, and is listed with 4 atoms in its primitive cell. On its own mesh of k-points, that structure's gap is zero in r²SCAN.", "No lower state came from starting with parallel or opposed spins."]}, "run_times": {"relaxation_and_ground_state": ["The learned potential PET-MAD, first guess at the structure, which DFT may not use (8 atoms): 5 s on 4 vCPUs (AMD EPYC).", "r²SCAN single point, 9 runs (8 atoms): from 6 s (243 k-points, light settings) to 12 s (676 k-points) on 4 vCPUs (Intel Xeon), summing to 79 s.", "r²SCAN single point, 3 runs (16 atoms, spin-polarised, light settings): from 7 s (150 k-points) to 10 s (162 k-points) on 16 vCPUs (Intel Xeon), summing to 26 s.", "r²SCAN relaxation (8 atoms, 300 k-points, 5 steps): 12 s on 4 vCPUs (Intel Xeon).", "r²SCAN single point with band energies (8 atoms, 300 k-points, bands at 123 k-points): 15 s on 4 vCPUs (Intel Xeon).", "Together these used 14 vCPU-minutes."]}}